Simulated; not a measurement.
{"formula": "Lu4Zr3O12", "space_group": "P1", "property": "point defect", "of": {"defect": "interstitial Lu"}, "method": {"name": "HSE06 supercell at one k-point, with the atoms held where r²SCAN left them after a search in PBEsol, and corrected for its size", "program": "VASP 6.6.1, with our DFT code for the band gap and the permittivities, and pydefect 0.10.1 for the correction"}, "notes": ["Charges from +3 to −3 were calculated, in a supercell of 76 atoms whose images lie 9.6 Å apart. There, at one mean-value k-point, away from Γ, VASP relaxed 19 defect structures with PBEsol, and then, with r²SCAN, the best at each charge that the defect held. A relaxation stops, often at its first step in the second functional, once it is predicted to gain under 4 meV more in the first or 8 meV in the second, and that gain is counted. One that runs out of steps may have up to 50 meV left. The size correction (after Kumagai and Oba) uses a static permittivity of 19 to 23 by axis.", "Each charge's spin was chosen at a k-point that splits degenerate levels, and in PBEsol unless another came close there, so a higher one may be the true one. Only its likeliest places were calculated, so a lower one may have been missed. Only the nearest neighbours are listed, so longer bonds may be left out.", "The remaining notes are on the crystal's structure and ground state.", "The gap in r²SCAN is typically 20 to 30% too narrow, by our tests."], "caution": "Some of these results are doubtful; see the notes after them.", "structure": {"cell": {"a": 6.299, "b": 6.316, "c": 6.323, "alpha": 99.11, "beta": 99.59, "gamma": 99.35}, "sites": [["Lu", "1a", 0, 0, 0], ["Lu", "1a", 0.0888, 0.5499, 0.2497], ["Lu", "1a", 0.5334, 0.2961, 0.1751], ["Lu", "1a", 0.7014, 0.8251, 0.469], ["Zr", "1a", 0.2505, 0.0791, 0.5487], ["Zr", "1a", 0.3924, 0.6916, 0.8607], ["Zr", "1a", 0.7807, 0.3843, 0.7216], ["O", "1a", 0.0733, 0.5954, 0.9026], ["O", "1a", 0.2138, 0.256, 0.2942], ["O", "1a", 0.3155, 0.7618, 0.544], ["O", "1a", 0.3358, 0.0069, 0.9359], ["O", "1a", 0.4482, 0.3698, 0.7642], ["O", "1a", 0.4697, 0.6304, 0.1752], ["O", "1a", 0.5707, 0.1211, 0.4586], ["O", "1a", 0.7136, 0.7542, 0.8036], ["O", "1a", 0.817, 0.5025, 0.442], ["O", "1a", 0.8163, 0.2733, 0.0268], ["O", "1a", 0.9744, 0.125, 0.6782], ["O", "1a", 0.9806, 0.8699, 0.2945]], "relaxed_in": "r²SCAN", "starting_structure": "a guess, made by putting other elements into another crystal's structure, and relaxing or resizing it with learned potentials"}, "values": {"host_band_gap_eV": 5.95, "stable_charges": [3, 2, 1, -1, -3], "further_charges_may_be_stable": true, "transition_levels": [{"charges": "+3/+2", "above_valence_band_eV": 4.41, "below_conduction_band_eV": 1.54}, {"charges": "+2/+1", "above_valence_band_eV": 4.68, "below_conduction_band_eV": 1.27}, {"charges": "+1/-1", "above_valence_band_eV": 5.17, "below_conduction_band_eV": 0.79}, {"charges": "-1/-3", "above_valence_band_eV": 5.42, "below_conduction_band_eV": 0.53}]}, "ground_state": {"method": "r²SCAN", "program": "our DFT code", "energy_above_hull_meV_per_atom": 0, "magnetic_order": "none"}, "notes_on_the_results": {"notes": ["VASP then ran HSE06 on seven of the defect's structures and on the perfect cell, with the atoms held. Those are the states that were stable in r²SCAN or might become so, and the hybrid hasn't tested any other charge. The valence-band top is the perfect cell's highest level, moved by r²SCAN's step from its k-point to the true top, and the gap of 6.0 eV is HSE06's by our DFT code.", "As the Fermi level rises through the gap, the defect's charge goes from +3 to +2, then +1, then −1, then −3. (+3/+2) lies 4.41 eV above the valence-band top and 1.54 eV below the conduction-band bottom. (+2/+1) lies 4.68 eV above the valence-band top and 1.27 eV below the conduction-band bottom. (+1/−1) lies 5.17 eV above the valence-band top and 0.79 eV below the conduction-band bottom. It takes more than one electron at once, but there the charge 0 lies 0.10 eV higher, so near that a negative U isn't shown. (−1/−3) lies 5.42 eV above the valence-band top and 0.53 eV below the conduction-band bottom. It takes more than one electron at once, but there the charge −2 lies 0.04 eV higher, so near that a negative U isn't shown.", "Counting from the valence-band top, the study from r²SCAN's energies, in the same gap, has (+3/+2) at 4.33 eV; (+2/+1) at 4.59 eV; (+1/0) at 5.06 eV; (0/−1) at 5.15 eV; (−1/−3) at 5.33 eV.", "At a charge of +3, it has 6 O at 2.11 to 2.14 Å. At a charge of +2, with one unpaired electron and 63% of the atoms' spin on one Zr, it has 6 O at 2.13 to 2.18 Å. At a charge of +1, with two unpaired electrons and 81% of the atoms' spin on two Zr and one Lu, it has 6 O at 2.14 to 2.23 Å. At a charge of −1, it has 6 O at 2.12 to 2.26 Å. At a charge of −3, it has 6 O at 2.11 to 2.24 Å.", "In the study in r²SCAN, the last electron at a charge of −3 is bound hardly more deeply, if at all, than one that traps itself in the perfect crystal, which gains 0.72 eV with its self-interaction avoided. So it may belong or pass to the host, and that charge may not be stable. HSE06 often makes so wide a gap too narrow, by a few tenths of an eV or, in the widest, by over 2 eV, so levels may lie further from one edge or both than is given, and one just inside the true gap may be missed.", "Another form of this crystal is 2 meV per atom lower, so this one may be unstable to a distortion that this supercell can't hold."], "on_the_method": {"known_error": "This sort of defect wasn't checked systematically, but donors' levels deeper than 0.1 eV were 0.3 eV from measured ones on average, and anion vacancies' 0.5 eV."}}, "run_times": {"this_property": ["Our DFT code, r²SCAN single point (19 atoms, 48 k-points): 23 s on 4 vCPUs (AMD EPYC).", "Our DFT code, HSE06 single point with band energies (19 atoms, 3×3×3 k-mesh, bands at 9 k-points): 3.9 min on 16 vCPUs (AMD EPYC).", "Our DFT code, r²SCAN single point with band energies (19 atoms, 100 k-points, bands at 4 k-points): 18 s on 16 vCPUs (AMD EPYC).", "Our DFT code, r²SCAN DFPT Γ-point phonons, permittivity and Born charges with their ground state (19 atoms, 48 k-points, further k-points of its own for the field's response): 88 s on 16 vCPUs (AMD EPYC).", "pydefect, finite-size charge corrections, 28 runs: 2 to 3 s each on 4 vCPUs, summing to 70 s.", "Its runs, timed or not, include those on the perfect crystal, and the semilocal search for the defect's structures."]}}